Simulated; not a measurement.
{"formula": "CoSbF5", "space_group": "C2/c", "property": "magnetic ordering temperature, exchange couplings and magnons", "method": {"name": "r²SCAN+U (U = 2.3 eV on Co) fit to collinear orders' energies, with a classical Monte Carlo", "program": "The DFT code and UppASD 6.0.2", "known_error": "On oxides and fluorides with a U it was mostly too low, and came within a quarter of the measured ordering temperature for 7 of 9 in our first test but only 1 of 11 in a second, where it gave 0.1 to 2 times the measured one, and it was far too high for a ferromagnetic iodide."}, "notes": ["These values belong to the calculated collinear order, which may well not be the real one, and another order would have others.", "The couplings are from the energies of collinear orders, with the relaxed crystal held. 16 runs were made, in cells of up to 28 atoms. The k-meshes have 24 to 48 points.", "The magnons are from linear spin-wave theory without anisotropy.", "The Curie–Weiss temperature is much rougher than an ordering temperature, and can have the wrong sign where couplings compete.", "A coupling's neighbours are the number of such pairs that an atom of its first site has, on average.", "With the same couplings, quantum spins S would have mean-field and Curie–Weiss temperatures (S + 1)/S times as large as these classical ones.", "With a U the couplings and magnons may still be too strong. Classical spins order too low, which can hide that in the temperature.", "The values leave out spin–orbit coupling.", "The remaining notes are on the crystal's structure and ground state.", "In our tests on five chlorides and bromides, the gap in r²SCAN with a U was up to 1.5 eV too narrow. We have tested no fluoride, whose gap may be several eV too narrow.", "r²SCAN+U can choose the wrong magnetic order, or give one to a crystal that really has none."], "structure": {"cell": {"a": 6.971, "b": 7.317, "c": 7.425, "beta": 98.25}, "sites": [["Co", "4a", 0, 0, 0], ["Sb", "4e", 0, 0.455, 0.25], ["F", "4e", 0, 0.9097, 0.25], ["F", "8f", 0.1166, 0.25, 0.1313], ["F", "8f", 0.2137, 0.4264, 0.4847]], "relaxed_in": "r²SCAN+U (U = 2.3 eV on Co)", "starting_structure": "a calculated one from the Alexandria database"}, "values": {"neel_temperature_K": 6.5, "mean_field_temperature_K": 25, "curie_weiss_temperature_K": -24, "model_keeps_the_order": true, "magnon_bandwidth_meV": 4.4, "fastest_magnon_speed_km_per_s": 2.4, "slowest_magnon_speed_km_per_s": 0.44, "mean_spins_with_what_they_induce_μB": {"Co": 3.0}, "chief_couplings": [{"pair": "Co–Co", "distance_Å": 3.71, "neighbours": 2, "spins": "opposed", "J_meV": -3.09}, {"pair": "Co–Co", "distance_Å": 5.05, "neighbours": 2, "spins": "parallel", "J_meV": 0.04}, {"pair": "Co–Co", "distance_Å": 5.05, "neighbours": 2, "spins": "parallel", "J_meV": 0.02}, {"pair": "Co–Co", "distance_Å": 5.97, "neighbours": 4, "spins": "opposed", "J_meV": -0.03}, {"pair": "Co–Co", "distance_Å": 6.97, "neighbours": 2, "spins": "parallel", "J_meV": -0.01}, {"pair": "Co–Co", "distance_Å": 7.42, "neighbours": 2, "spins": "opposed", "J_meV": -0.02}, {"pair": "Co–Co", "distance_Å": 7.42, "neighbours": 2, "spins": "parallel", "J_meV": 0.01}]}, "ground_state": {"method": "r²SCAN+U", "program": "dft", "energy_above_hull_meV_per_atom": 68, "magnetic_order": "antiferromagnetic"}, "notes_on_the_results": {"notes": ["They are fitted to E = −Σ J e·e over pairs of unit vectors, so a positive J favours parallel spins. There are 7 couplings, out to 7.4 Å, which take in those of longer bonds. The fit has no separate term for 2 bonds within that reach, the shortest at 6.56 Å, so their couplings are either missing or taken in by others. The fit misses the energies by 0.00 meV per spin, where those energies span 6.3 meV per spin.", "All of one atom's couplings add up to: Co +6.43 meV. In such a sum each counts as positive where it favours this order. In the model, parallel spins lie 6.3 meV per spin above this order, with the structure held.", "In the model this order is stable against every small turn, so no spiral, canting or other order lies lower."]}, "run_times": {"this_property": ["r²SCAN+U single point, 2 runs (14 atoms, 48 k-points, spin-polarised): 16 s each on 4 vCPUs (AMD EPYC).", "r²SCAN+U single point, 14 runs (28 atoms, spin-polarised): from 9 s (24 k-points) to 27 s (30 k-points) on 16 vCPUs (AMD EPYC), summing to 3.6 min.", "UppASD, classical Heisenberg Monte Carlo temperature scan with the model's ground state and spin waves (2 spins and 16 couplings per cell, supercells of some thousands of spins): 23 s on 16 vCPUs (AMD EPYC).", "Together these used 65 vCPU-minutes."]}}